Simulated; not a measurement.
{"formula": "BiSc4Te3", "space_group": "Cmmm", "property": "orbital make-up of the electronic states", "method": {"name": "r²SCAN+rVV10, with Löwdin's projections of the states", "program": "our DFT code", "known_error": "In our tests on 61 crystals, our DFT code and VASP agreed within 0.05 eV on a centre and 1 point on a share nine times in ten, but another choice of orbitals often changes a share by 10 to 60% of itself, and typically moves a centre by 0.1 eV, or by 0.3 for an early metal's d and 0.7 for a metal's p."}, "notes": ["Our DFT code projects the states on free atoms' orbitals, made orthogonal by Löwdin's method, and our own script averages over energy, so counts and shares are approximate.", "A shell's centre is the mean energy of the middle 80% of its filled states, over all its element's atoms, and its marks are the means around their 10% and 90% points. Its count includes its share of the bonds, so a formally empty shell has one too.", "Energies are from the Fermi level, and states are counted down to −17 eV. A shell may have gaps between its marks, so its centre is a mean and needn't be a level. Weight in a distant band can pull a mark far out, and the centre too.", "Densities of states are of both spins, and are converged to about 5%, except beside narrow peaks and in dips. Those at the Fermi level are averaged over about 0.1 eV, so beside a steep edge they take in its tail.", "The rest of the states lies in shells that aren't named, such as most elements' outer s, or in no orbital, as between the atoms. Most metals' empty p shells aren't projected on, so their neighbours' counts and shares take in part of that weight.", "The d shell of Sc is wide enough to take in part of the neighbours' states, so its weight in the filled states and at the Fermi level can be too high.", "These states are calculated without spin–orbit coupling, which would split Bi 6p and Te 5p."], "values": {"filled_shells": {"Bi 6s": {"electrons_per_atom": 1.7, "centre_eV": -11.69, "lower_mark_eV": -11.9, "upper_mark_eV": -10.9}, "Bi 6p": {"electrons_per_atom": 4.0, "centre_eV": -3.09, "lower_mark_eV": -5.3, "upper_mark_eV": -2.0}, "Sc 3d": {"electrons_per_atom": 1.9, "centre_eV": -2.78, "lower_mark_eV": -7.4, "upper_mark_eV": -0.2}, "Te 5s": {"electrons_per_atom": 1.7, "centre_eV": -12.94, "lower_mark_eV": -13.4, "upper_mark_eV": -12.2}, "Te 5p": {"electrons_per_atom": 4.7, "centre_eV": -4.63, "lower_mark_eV": -6.0, "upper_mark_eV": -3.3}}, "states_at_the_fermi_level_per_eV_per_atom": 0.64, "mean_states_per_eV_per_atom_in_ranges_from_the_fermi_level": {"−1.5 to 0 eV": 0.26, "−0.3 to 0 eV": 0.53, "0 to 0.3 eV": 0.79, "0 to 1.5 eV": 1.88}, "shares_at_the_fermi_level_percent": {"Sc 3d": 87, "Te 5p": 3, "Bi 6p": 2, "the rest": 7}, "states_at_the_fermi_level_per_eV_per_atom_of_its_element": {"Bi 6s": 0.004, "Bi 6p": 0.093, "Sc 3d": 1.12, "Te 5s": 0.006, "Te 5p": 0.059}}, "structure": {"cell": {"a": 8.338, "b": 11.785, "c": 4.16}, "sites": [["Bi", "2a", 0, 0, 0], ["Sc", "4h", 0.2503, 0, 0.5], ["Sc", "4i", 0, 0.2506, 0], ["Te", "2b", 0.5, 0, 0], ["Te", "4f", 0.25, 0.25, 0.5]], "relaxed_in": "r²SCAN+rVV10", "starting_structure": "a calculated one from the Alexandria database"}, "ground_state": {"method": "r²SCAN+rVV10", "program": "our DFT code", "energy_above_hull_meV_per_atom": 57, "magnetic_order": "none"}, "notes_on_the_results": {"notes": ["Within 1.5 eV of the Fermi level the density of states, per eV and atom and averaged over about 0.1 eV, is highest (3.31) at +1.25 eV. Within 1.5 eV of the Fermi level it is lowest (0.053) at −1.40 eV."]}, "run_times": {"this_property": ["Our DFT code, r²SCAN+rVV10 single point with density of states (8 atoms, 225 k-points, 1,600-point k-mesh for the density of states): 23 s on 16 vCPUs (AMD EPYC)."]}}